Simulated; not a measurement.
{"formula": "YSnF7", "space_group": "P2_1/c", "property": "Bader charges", "method": {"name": "r²SCAN, with Bader's analysis of the density", "program": "our DFT code", "known_error": "In our tests on over 100 crystals, our DFT code's and VASP's mean charges of an element differed by 0.01 e in the median, and by about 0.3 e at most, in perchlorates, where our DFT code's match a calculation with all the electrons."}, "notes": ["A Bader charge is not an oxidation state: in a salt it's usually smaller, and in an alloy it also counts how the atoms share the space.", "Our own script averages the atoms' charges, and gives any maximum of the density on a bond between two like atoms of a non-metal or metalloid to those atoms.", "The values leave out spin–orbit coupling.", "The remaining notes are on the crystal's structure and ground state.", "The gap of a halide in r²SCAN is typically 25 to 35% too narrow, by our tests."], "structure": {"cell": {"a": 8.868, "b": 5.563, "c": 11.966, "beta": 117.62}, "sites": [["Y", "4e", 0.1866, 0.2416, 0.2654], ["Sn", "4e", 0.2719, 0.7433, 0.0431], ["F", "4e", 0.0226, 0.7415, 0.9462], ["F", "4e", 0.0327, 0.5864, 0.7332], ["F", "4e", 0.2558, 0.5448, 0.1741], ["F", "4e", 0.2723, 0.0252, 0.1426], ["F", "4e", 0.2782, 0.055, 0.4553], ["F", "4e", 0.2908, 0.5492, 0.4171], ["F", "4e", 0.479, 0.2268, 0.3605]], "relaxed_in": "r²SCAN", "starting_structure": "a calculated one from the Materials Project"}, "values": {"mean_charges_e": {"Y": 2.46, "Sn": 2.89, "F": -0.76}, "mean_basin_volumes_Å3": {"Y": 11.7, "Sn": 9.2, "F": 15.1}}, "ground_state": {"method": "r²SCAN", "program": "our DFT code", "energy_above_hull_meV_per_atom": 0, "magnetic_order": "none"}, "notes_on_the_results": {"notes": ["The basins leave out 3% of the cell, where the density is under 0.001 electrons per bohr³."]}, "run_times": {"this_property": ["Our DFT code, r²SCAN single point with Bader charges (36 atoms, 80 k-points): 20 s on 16 vCPUs (Intel Xeon)."]}}